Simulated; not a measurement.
{"formula": "TaVO5", "space_group": "Pnma", "property": "core-level binding energy in X-ray photoemission", "of": {"line": "Ta 4f7/2"}, "method": {"name": "HSE06 without the valence electrons' spin–orbit coupling, with a core electron taken out of one atom in a supercell of 56 atoms, and the valence electrons relaxed (ΔSCF)", "program": "dft", "known_error": "In our tests without moments, this calculation in HSE06 put 15 measured lines of elements past Ti too low by 0.4 to 2.8 eV, so only differences between one element's crystals should be set against measurements."}, "notes": ["The hole leaves the supercell charged. The DFT code adds 0.47 eV for its periodic images, with the electrons' permittivity of 4.3 to 4.5 that it gives in r²SCAN.", "Counted from the valence band's top, an energy tells as much of that top as of the atom's charge, and a spectrum that is counted from the Fermi level would lie higher.", "By the DFT code's own estimate, its PAW data for the atom with the hole could move these energies by up to 0.25 eV.", "The energies are the calculation's own, with no measured line to set their scale. In the supercell, the DFT code's search for a lower state of the electrons was off. Satellites, vibrations and surfaces are left out.", "The remaining notes are on the crystal's structure and ground state.", "In our tests on thirteen oxides of pentavalent V, the gap in r²SCAN was from 13% narrower than the measured one to 30% wider, and more often wider."], "structure": {"cell": {"a": 11.896, "b": 5.549, "c": 6.975}, "sites": [["Ta", "4c", 0.0586, 0.25, 0.1573], ["V", "4c", 0.3456, 0.25, 0.9701], ["O", "4a", 0, 0, 0], ["O", "4c", 0.2046, 0.25, 0.0276], ["O", "4c", 0.4233, 0.25, 0.1767], ["O", "8d", 0.1238, -0.0006, 0.3417]], "relaxed_in": "r²SCAN", "starting_structure": "a measured one from the Crystallography Open Database"}, "values": {"binding_energy_from_the_valence_band_top_eV": 22.82, "counted_from": "the valence band's top"}, "ground_state": {"method": "r²SCAN", "program": "dft", "energy_above_hull_meV_per_atom": 0, "magnetic_order": "none"}, "notes_on_the_results": {"notes": ["The same calculation in plain r²SCAN gives 23.90 eV. Part of that difference is the core's own, and alike in all of the element's crystals."]}, "run_times": {"this_property": ["HSE06 single point (28 atoms, 8 k-points): 45 s on 16 vCPUs (AMD EPYC).", "r²SCAN DFPT permittivity and Born charges with their ground state (28 atoms, 48 k-points, 192-point k-mesh for the field's response in a reduced basis): 3.3 min on 16 vCPUs (AMD EPYC).", "pydefect, image-charge correction: 2 s on 4 vCPUs (Intel Xeon).", "HSE06 ΔSCF core-level binding energy from a ground state and a spin-polarised core-hole run (56 atoms, 4 k-points): 10 min on 16 vCPUs (AMD EPYC).", "r²SCAN single point (28 atoms, 8 k-points): 6 s on 4 vCPUs (AMD EPYC).", "r²SCAN ΔSCF core-level binding energy from a ground state and a spin-polarised core-hole run (56 atoms, 4 k-points): 23 s on 16 vCPUs (AMD EPYC).", "Together these used 3.9 vCPU-hours."]}}